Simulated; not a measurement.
{"formula": "SiO2", "space_group": "Cc", "property": "phonon spectrum", "method": {"name": "harmonic phonons by finite displacements in r²SCAN", "program": "The DFT code for the forces and phonopy 4.13 for the interpolation, with our own scripts for the force constants and sums", "known_error": "In our tests of r²SCAN on insulators without moments, the highest optical frequency at Γ, without any longitudinal shift, was typically 1.3% from the measured one (91 crystals) and the entropy at 298 K 1.2% (62), with nine in ten within about 6 and 4%, but one soft polar mode was 30% too low."}, "notes": ["The force constants are from frozen waves at 6 distinct wavevectors, on a superlattice that is at least 9 Å across. 2 further waves were calculated apart, and the interpolation doesn't use them.", "The LO–TO splitting is from Born charges and ε∞ found by perturbation theory with r²SCAN.", "The optical frequencies at Γ are without the shift of the longitudinal modes.", "The sums over the modes are given whether or not the crystal survives to each temperature, and leave out anharmonicity and thermal expansion.", "An instability between the calculated wavevectors could be missed, as could a weak one to a uniform strain.", "The Debye temperature is that of a Debye spectrum with the same mean frequency, and can lie far from the usual one, which rests on the sound waves.", "The dispersion's lines are in the reciprocal axes of the conventional cell, and run from Γ up to the wave that doubles the primitive cell. A point with * is interpolated, which is least sure for the lowest branches, and can make a real mode imaginary. At ζ = 0 the longitudinal modes have their shift for that direction. On a superlattice under 10 Å across, a low mode with * can be off by half or more, as one was in our test of HfVGe. Here the interpolation may well make the lowest modes too soft.", "Wavevectors q are in the reciprocal axes of the conventional cell. After ≡ comes the shortest equivalent one.", "The remaining notes are on the crystal's structure and ground state.", "The gap in r²SCAN is typically 20 to 30% too narrow, by our tests."], "caution": "Some of these results are doubtful; see the notes after them.", "values": {"has_imaginary_modes": null, "highest_frequency_cm-1": 1277, "optical_frequencies_at_gamma_cm-1": [44, 66, 77, 118, 218, 236, 277, 295, 317, 350, 359, 395, 406, 441, 442, 457, 459, 470, 499, 704, 761, 781, 782, 784, 803, 1080, 1081, 1091, 1091, 1105, 1164, 1184, 1251], "highest_longitudinal_frequency_at_gamma_cm-1": 1277, "frequencies_at_zone_boundary_cm-1": {"q = (1/2, 1/2, 1/2)": [14, 37, 74, 119, 167, 185, 258, 272, 290, 304, 307, 321, 335, 350, 370, 389, 400, 413, 422, 435, 536, 546, 687, 697, 784, 794, 808, 819, 1080, 1089, 1101, 1108, 1194, 1195, 1224, 1229], "q = (1/2, 1/2, 0)": [26, 58, 104, 134, 164, 197, 231, 262, 270, 300, 314, 323, 334, 359, 370, 386, 398, 412, 434, 447, 505, 600, 618, 717, 783, 802, 806, 829, 1080, 1089, 1102, 1106, 1200, 1204, 1207, 1229], "q = (1, 0, 0) ≡ (0, 1, 0)": [32, 79, 100, 142, 183, 190, 240, 248, 263, 273, 302, 304, 343, 371, 374, 390, 391, 420, 433, 451, 503, 608, 628, 716, 780, 805, 806, 817, 1084, 1085, 1097, 1109, 1194, 1203, 1207, 1233], "q = (0, 0, 1/2)": [36, 36, 43, 43, 136, 136, 185, 185, 202, 202, 305, 305, 361, 361, 399, 399, 444, 444, 465, 465, 514, 514, 732, 732, 780, 780, 799, 799, 1081, 1081, 1091, 1091, 1163, 1163, 1266, 1266], "q = (1, 0, 1/2) ≡ (0, 1, 1/2)": [41, 41, 108, 108, 173, 173, 259, 259, 279, 279, 310, 310, 344, 344, 385, 385, 401, 401, 438, 438, 547, 547, 697, 697, 785, 785, 810, 810, 1084, 1084, 1103, 1103, 1194, 1194, 1227, 1227]}, "dispersion_cm-1": {"(ζ, 0, 0)": {"ζ = 0": [0, 0, 0, 44, 66, 77, 118, 218, 236, 277, 296, 317, 350, 359, 395, 406, 442, 453, 458, 459, 499, 523, 704, 761, 781, 783, 792, 803, 1081, 1084, 1091, 1105, 1163, 1184, 1236, 1251], "ζ = 1/2*": [42, 107, 122, 167, 180, 184, 223, 242, 251, 273, 315, 321, 350, 351, 377, 389, 404, 423, 437, 450, 525, 582, 607, 697, 786, 801, 821, 836, 1085, 1093, 1103, 1103, 1191, 1203, 1207, 1228], "ζ = 1": [32, 79, 100, 142, 183, 190, 240, 248, 263, 273, 302, 304, 343, 371, 374, 390, 391, 420, 433, 451, 503, 608, 628, 716, 780, 805, 806, 817, 1084, 1085, 1097, 1109, 1194, 1203, 1207, 1233]}, "(0, ζ, 0)": {"ζ = 0": [0, 0, 0, 44, 66, 77, 118, 219, 236, 278, 295, 317, 350, 359, 395, 408, 441, 449, 457, 470, 474, 542, 704, 761, 782, 784, 786, 805, 1080, 1085, 1091, 1105, 1164, 1184, 1219, 1268], "ζ = 1/2*": [19, 40, 83, 102, 135, 144, 171, 236, 246, 271, 294, 319, 350, 355, 385, 401, 413, 437, 450, 457, 500, 556, 657, 762, 767, 791, 803, 824, 1084, 1085, 1093, 1108, 1180, 1188, 1210, 1255], "ζ = 1": [32, 79, 100, 142, 183, 190, 240, 248, 263, 273, 302, 304, 343, 371, 374, 390, 391, 420, 433, 451, 503, 608, 628, 716, 780, 805, 806, 817, 1084, 1085, 1097, 1109, 1194, 1203, 1207, 1233]}, "(0, 0, ζ)": {"ζ = 0": [0, 0, 0, 44, 66, 77, 118, 218, 236, 277, 298, 317, 350, 359, 395, 406, 442, 448, 459, 463, 499, 522, 704, 761, 781, 782, 794, 803, 1081, 1081, 1091, 1091, 1144, 1184, 1251, 1277], "ζ = 1/4*": [26, 32, 38, 45, 90, 104, 144, 209, 222, 245, 296, 328, 343, 365, 395, 405, 442, 447, 462, 464, 504, 520, 712, 753, 781, 781, 796, 802, 1081, 1081, 1091, 1091, 1150, 1178, 1256, 1274], "ζ = 1/2": [36, 36, 43, 43, 136, 136, 185, 185, 202, 202, 305, 305, 361, 361, 399, 399, 444, 444, 465, 465, 514, 514, 732, 732, 780, 780, 799, 799, 1081, 1081, 1091, 1091, 1163, 1163, 1266, 1266]}}, "density_of_states": {"bin_width_cm-1": 100, "percent_of_modes": [7, 10, 11, 16, 12, 5, 3, 7, 6, 0, 8, 9, 6]}, "mean_frequency_cm-1": 565, "mean_frequency_by_element_cm-1": {"Si": 614, "O": 540}, "debye_temperature_of_the_mean_frequency_K": 1083, "widest_gap_cm-1": 234, "branch_groups": [{"branches": 28, "range_cm-1": [0, 846], "kinetic_energy_percent": {"O": 63, "Si": 37}}, {"branches": 4, "range_cm-1": [1080, 1109], "kinetic_energy_percent": {"O": 77, "Si": 23}}, {"branches": 4, "range_cm-1": [1144, 1277], "kinetic_energy_percent": {"O": 81, "Si": 19}}], "zero_point_energy_meV_per_atom": 105.0, "vibrational_free_energy_meV_per_atom": {"50 K": 105, "100 K": 103, "200 K": 96, "298 K": 84, "600 K": 17, "1000 K": -121}, "vibrational_entropy_J_per_K_mol_atoms": {"50 K": 1.5, "100 K": 4.0, "200 K": 9.6, "298 K": 14.7, "600 K": 27.3, "1000 K": 38.5}, "isochoric_heat_capacity_J_per_K_mol_atoms": {"50 K": 2.2, "100 K": 5.4, "200 K": 11.0, "298 K": 14.7, "600 K": 20.7, "1000 K": 23.2}, "isochoric_specific_heat_at_298_K_J_per_g_K": 0.736, "mean_on_site_force_constant_N_per_m": {"Si": 799, "O": 423}, "rms_displacement_along_one_axis_at_298_K_Å": null, "rms_displacement_along_one_axis_at_0_K_Å": null, "rms_displacement_by_axis_at_298_K_Å": null}, "measured": ["Measured on SiO2 (quartz, P3121): Debye temperature 586 K (single crystal).", "Measured on SiO2 (amorphous): Debye temperature 491 K (298 K, from elastic constants, from room-temperature elastic data).", "Measured: heat capacity 44.43 J/(mol K), or 14.81 J/(K·mol of atoms) (powder, 294.9 K, low-temperature calorimetry).", "Measured: heat capacity 44.43 J/(mol K) (powder, 294.9 K, low-temperature calorimetry).", "Measured on SiO2 (P42/mnm): highest zone-centre phonon 966.2 cm⁻¹ (Raman).", "Measured: standard entropy 43.89 J/(mol K), or 14.63 J/(K·mol of atoms) (298.15 K, assessed calorimetric data).", "Measured: standard entropy 14.63 J/(K·mol of atoms) (298.15 K, assessed calorimetric data)."], "structure": {"cell": {"a": 5.053, "b": 8.613, "c": 8.282, "beta": 91.94}, "sites": [["Si", "4a", 0, 0.1262, 0], ["Si", "4a", 0.0026, 0.2096, 0.6257], ["O", "4a", 0.2995, 0.1562, 0.0661], ["O", "4a", 0.301, 0.2705, 0.6041], ["O", "4a", 0.4402, 0.4433, 0.0183], ["O", "4a", 0.4624, 0.328, 0.313]], "relaxed_in": "r²SCAN", "starting_structure": "a calculated one from the Materials Project"}, "ground_state": {"method": "r²SCAN", "program": "dft", "energy_above_hull_meV_per_atom": 8, "magnetic_order": "none"}, "notes_on_the_results": {"notes": ["No mode is imaginary at the wavevectors that were calculated. Between them the interpolation dips to 34i cm⁻¹ in a few modes, which is probably its own error. Calculated directly at q = (0, 1/3, 0), where it gave 33i, the lowest mode is 27 cm⁻¹. At its other dips, calculated directly, the lowest mode is 15 cm⁻¹ at q = (1/5, 1, −2/5) and 16 cm⁻¹ at q = (3/5, 1/5, −2/5).", "The mode of 14 cm⁻¹ at q = (1/2, 1/2, 1/2) is within the calculation's noise of zero, and so might be imaginary.", "The zone's boundary is listed only where a wave doubles the cell. The softest mode there has 73% of its kinetic energy on O and 27% on Si. O moves furthest.", "The displacements are unsettled and may be far off, and the sums at 50 to 200 K are less sure than the rest, since they rest on the longest waves, which the interpolation makes too soft.", "The remaining notes are on the crystal's structure and ground state.", "The crystal lies 8 meV per atom above another structure of this formula, a measured one (COD 9005017) in space group P3_221."]}, "run_times": {"this_property": ["r²SCAN single point, 166 runs: from 9 s (12 atoms, 64 k-points) to 25 s (24 atoms, 32 k-points) on 4 vCPUs (AMD EPYC), summing to 49 min.", "r²SCAN single point, 72 runs: from 12 s (60 atoms, 12 k-points) to 39 s (72 atoms, 12 k-points) on 16 vCPUs, summing to 22 min.", "r²SCAN DFPT permittivity and Born charges with their ground state (12 atoms, 48 k-points, further k-points of its own for the field's response): 12 s on 16 vCPUs (AMD EPYC).", "phonopy, phonon spectrum and thermal properties from given force constants (12 atoms): 4 s on 4 vCPUs (AMD EPYC).", "phonopy, phonon density of states from given force constants (12 atoms): 2 s on 4 vCPUs (AMD EPYC).", "phonopy, phonon dispersion from given force constants (12 atoms): 2 s on 4 vCPUs (AMD EPYC).", "Together these used 9.1 vCPU-hours."]}}